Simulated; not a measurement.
{"film": "amorphous In–Ga–Zn oxide (In:Ga:Zn = 5:1:6)", "defect": "one added H", "method": "Plane-wave PAW DFT in VASP 6.6.1, with the potentials In_d, Ga_d_GW, Zn, O and H, at 450 eV, in a periodic amorphous cell of about 72 metal atoms, made self-consistent at the one k-point (¼, ¼, ¼). Each run begins with a rough one in PBEsol, which in a charged cell gives a BRMIX warning, as it starts from neutral atoms. Every run is a single point at a structure that r²SCAN relaxed in our DFT code, in a cell that a learned potential had quenched. A defect's structure is a minimum from a search about one site. It needn't be the lowest there, nor its charge the stable one. The cell has one defect for about 100 O, and a uniform background cancels any charge. Its O are matched to the perfect film's by the least movement, which also names any vacant site, and a distance from the defect is from the nearest of that site and its H. r²SCAN and LAK are meta-GGAs, and HSE06 is a screened hybrid. A quadrupole coupling, as NMR sees it, is C_Q = eQV_zz/h, where V_zz is the largest principal value in size of the electric field gradient at the nucleus, with the atoms at rest and no spin. η is that tensor's asymmetry, from 0 to 1, and near 1 the sign of C_Q means little. Q is 2.85783 for ²H, −25.58 for ¹⁷O, 772 for ¹¹⁵In, 107 for ⁷¹Ga and 122 for ⁶⁷Zn, in mb (Pyykkö, Mol. Phys. 116, 1328, 2018), the last good to 8%. The cores are frozen, so their polarisation is left out. The atoms described are any H, any hydroxyl's O, the nearest metal to any H on metal and, where electrons are trapped, the nearby metal or pair of metals whose spheres gain most s electrons in r²SCAN. Beside an H, those must also match the metals that hold the electrons in our DFT code. If that leaves no O or no metal, the most changed one is added, which is that within 4 Å whose 1s level the defect moves most, up or down. In, Ga and Zn count as bonded to O within 2.65, 2.35 and 2.5 Å, and to H within 2.45, 2.2 and 2.25, and H to O within 1.3.", "film's_making": "The film is modelled by 7 cubic, periodic and stoichiometric cells of 162 atoms, with no surface and no hydrogen of their own. A learned potential cooled each from a melt, at 10 K/ps from 1,900 to 700 K, at no pressure. 1 more of this film's cells was dropped for beginning to crystallise. r²SCAN relaxed the cells to zero pressure, though a cube keeps a shear stress of about 1 GPa, and aged them: it put a vacancy (neutral, and +2) or a proton at each O, or a hydride beside each metal atom, relaxed, undid that and relaxed again, and kept any form that was over 0.04 eV lower with no O–O or metal–metal bond. A wider search can still find lower ones. A sputtered or ALD film isn't made so, and its structure may differ.", "known_errors": "Against PySCF's r²SCAN with all electrons in 11 small molecules, the gradients at In, Ga and Zn were on average 10 to 12% too small with the usual potentials, and 2 to 4% with semicore ones, which free the next s and p shells. With either they were about 4% too small at O, and 3% too large at H. In four cells of amorphous InGaZnO₄, semicore potentials raised In's by 10%, Ga's by 9% and Zn's by 4%. No value here is corrected for that. In five defects' cells with the usual potentials, a cutoff of 600 eV or four k-points moved an element's in r²SCAN by under 1% on average. No larger cell was tried, and no second code has repeated a film.", "lab_check": "Against seven measured couplings of Zn, Ga and O in crystalline oxides and hydroxides, r²SCAN's median miss was 20%, which misses our bar of 15%, LAK's 20% and HSE06's 18%. r²SCAN's were 20 to 26% too small at three Ga, 43% at the one Zn, and up to 17% too large at three O. With semicore potentials, which we tried afterwards, its median miss was 18%. We found none at In or H, or in a film.", "series": "Quadrupole couplings: added H atoms in amorphous In–Ga–Zn oxide (In:Ga:Zn = 5:1:6)", "cell": {"name": "cell 2, site 109", "atoms_with_no_defect": "In30 Ga6 Zn36 O90", "side_Å": 12.76, "film's_density_g/cm³": 6.14}, "charge": "−1", "hydrogen_is": "a hydroxyl", "atoms_within_4_Å_of_the_defect_or_described_below,_by_their_numbers_in_this_cell,_xyz_in_Å": "H 162: 0.00 0.00 0.00; O 156: 0.20 -0.93 0.30; O 140: -0.02 1.46 -0.48; Zn 68: 2.21 -1.04 -0.12; Zn 57: 0.74 -0.69 2.27; Zn 67: -1.96 1.34 -0.91; Ga 31: 1.17 1.55 -1.84; O 86: -2.60 -0.53 -0.68; In 20: -1.52 -2.28 0.29; O 109: 2.14 -0.04 -1.86; O 111: 2.58 0.11 1.61; O 128: -0.10 -2.54 2.26; In 21: 0.09 3.44 0.32; In 4: -1.08 0.99 3.17; O 74: 1.90 -3.02 -0.46; O 115: -1.96 3.19 -0.22; O 90: -1.50 -3.02 -1.72; Zn 49: -2.73 -0.81 -2.63; O 154: -2.44 1.28 -2.82; O 110: 0.70 1.39 -3.63; O 152: 1.79 3.24 -1.50", "about_this_form": ["A wider search in r²SCAN has since found a lower form at this site and charge.", "In r²SCAN this form's highest filled level lies over the conduction edge or within 0.3 eV of it, so in a larger cell the band may take its electrons.", "Its H is bonded as at charge +1, and metals nearby trap the two further electrons. Except in Ga-rich films with no In, such forms nearly always lie over their site's form at +1 in HSE06, even with the Fermi level at the conduction edge.", "The film doesn't go back once this defect is undone, so its changes include a lasting rearrangement."], "nuclei": [{"nucleus": "²H of atom 162", "is": "a hydroxyl's H", "neighbours_(and_how_many_O_each_metal_has)": "nearest O at 0.999 and 1.54 Å; its O has Zn at 2.05 Å (4 O), Zn at 2.06 Å (5 O), In at 2.18 Å (6 O)", "C_Q_MHz": {"r²SCAN": 0.191, "LAK": 0.188, "HSE06": 0.191}, "η": {"r²SCAN": 0.06, "LAK": 0.06, "HSE06": 0.06}}, {"nucleus": "¹⁷O of atom 156", "is": "a hydroxyl's O", "neighbours_(and_how_many_O_each_metal_has)": "Zn at 2.05 Å (4 O), Zn at 2.06 Å (5 O), In at 2.18 Å (6 O); H at 0.999 Å", "from_the_defect_Å": 1.0, "in_the_perfect_film": "Zn at 1.91 Å (4 O), In at 2.05 Å (5 O), In at 2.09 Å (5 O)", "moved_from_there_Å": 2.77, "in_the_perfect_film_in_r²SCAN": {"C_Q_MHz": 3.65, "η": 0.75}, "C_Q_MHz": {"r²SCAN": 3.84, "LAK": 3.85, "HSE06": 4.07}, "η": {"r²SCAN": 0.69, "LAK": 0.82, "HSE06": 0.66}}, {"nucleus": "¹¹⁵In of atom 4", "is": "a metal with a share of the trapped electrons", "neighbours": "O at 2.16, 2.19 and 2.21 Å; nearest metal Zn at 2.64 Å", "from_the_defect_Å": 3.49, "in_the_perfect_film": "O at 2.05, 2.09, 2.09, 2.12 and 2.25 Å; nearest metal Zn at 2.93 Å", "moved_from_there_Å": 0.87, "s_electrons_gained_in_r²SCAN": 0.25, "in_the_perfect_film_in_r²SCAN": {"C_Q_MHz": 151, "η": 0.33}, "C_Q_MHz": {"r²SCAN": -228, "LAK": -240, "HSE06": -245}, "η": {"r²SCAN": 0.55, "LAK": 0.5, "HSE06": 0.56}}], "other_atoms_within_4_Å": {"columns": "the atom (and its neighbours), its distance from the defect in Å, C_Q in MHz in the perfect film in r²SCAN, the same here in r²SCAN, LAK and HSE06, and η here in r²SCAN", "rows": ["O 140 (InGaZn) 1.54 3.19 3.05 2.91 3.20 0.30", "Zn 68 (5 O, was 4 O) 2.45 16.6 6.2 6.3 6.2 0.50", "Zn 57 (4 O) 2.48 23.1 25.7 25.2 24.7 0.39", "Zn 67 (5 O, was 4 O) 2.54 18.1 -19.1 -19.4 -19.7 0.98", "Ga 31 (4 O) 2.68 19.1 18.8 18.7 19.5 0.59", "O 86 (InZn3) 2.74 1.84 -2.17 -2.13 -2.17 0.77", "In 20 (6 O, was 5 O) 2.75 336 -149 -148 -157 0.10", "O 109 (InGaZn2) 2.83 -1.25 -1.73 -1.66 -1.83 0.31", "O 111 (InZn3) 3.04 -5.00 -4.69 -4.46 -5.01 0.30", "O 128 (In3Zn) 3.40 -2.42 2.82 2.66 3.03 0.48", "In 21 (6 O, was 5 O) 3.46 -147 260 259 273 0.32", "O 74 (InZn3) 3.60 2.81 1.68 1.58 1.77 0.27", "O 115 (In2Zn2) 3.75 -1.47 1.49 1.39 1.63 0.55", "O 90 (In2Zn) 3.79 4.49 4.46 3.95 4.79 0.48", "Zn 49 (4 O) 3.88 -21.5 -27.1 -27.5 -28.3 0.25", "O 154 (InZn3) 3.95 2.59 -3.03 -2.86 -3.21 0.93", "O 110 (GaZn3, was GaZn2) 3.95 2.29 -1.63 -1.53 -1.72 0.97", "O 152 (In2GaZn, was InGaZn2) 4.00 -2.88 3.40 3.28 3.51 0.93"]}, "run_times": ["r²SCAN ground state, with core levels and field gradients, in VASP, 2 runs (162 to 163 atoms): 551 to 599 s each on 16 vCPUs (AMD EPYC, Intel Xeon).", "LAK ground state, with core levels and field gradients, in VASP (163 atoms): 740 s on 16 vCPUs (AMD EPYC).", "HSE06 ground state, with core levels and field gradients, in VASP (163 atoms): 3,097 s on 16 vCPUs (Intel Xeon)."]}